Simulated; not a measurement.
{"formula": "C15H18F2O4", "space_group": "P2_1", "property": "relaxed structure and formation energy", "method": {"name": "r²SCAN+rVV10", "program": "dft", "known_error": "On molecular and organic crystals with hydrogen in our tests, none with a Hubbard U, it put 14 formation energies 0.1 eV per atom below their measured enthalpies, and made volumes 5% too small, on average. Its competing phases and elements may have used any of our builds. Put on one zero, their energies agreed within 0.13 meV per atom in nine of ten, but about one magnetic run in fifty ended in another state."}, "notes": ["The hull is built from a list of measured and predicted phases of these elements, in the same method. Most of those were relaxed by a learned potential and then loosely by DFT, which in a few left the potential's cell as it was.", "The formation energy leaves out zero-point energy, which matters with so much hydrogen.", "The cohesive energy is relative to free atoms, and not to free molecules.", "An organic compound can lie far above the hull and still keep, since its bonds change only over high barriers.", "The groups are judged by their atoms' distances, and leave out bonds to metals.", "A label such as C1 counts that element's sites, in the structure's order.", "The formation energy is relative to graphite, H₂ molecules, O₂ molecules and F₂ molecules.", "Our list of phases has no other structure of this formula, so none was compared.", "In a crystal of molecules, the gap in r²SCAN+rVV10 was typically 35 to 45% narrower than by G₀W₀ in our tests."], "structure": {"cell": {"a": 10.237, "b": 6.523, "c": 10.789, "beta": 112.77}, "sites": [["C", "2a", 0.0197, 0, 0.338], ["C", "2a", 0.0873, 0.8143, 0.425], ["C", "2a", 0.1018, 0.77, 0.0042], ["C", "2a", 0.1185, 0.1849, 0.3838], ["C", "2a", 0.1929, 0.0007, 0.8688], ["C", "2a", 0.1997, 0.813, 0.9337], ["C", "2a", 0.2402, 0.7816, 0.4412], ["C", "2a", 0.2587, 0.8886, 0.2165], ["C", "2a", 0.2659, 0.7155, 0.316], ["C", "2a", 0.2733, 0.1367, 0.4131], ["C", "2a", 0.2859, 0.0429, 0.8066], ["C", "2a", 0.302, 0.6701, 0.9365], ["C", "2a", 0.308, 0.094, 0.2882], ["C", "2a", 0.3877, 0.8987, 0.8093], ["C", "2a", 0.3958, 0.7126, 0.8747], ["H", "2a", -0.004, 0.9665, 0.2325], ["H", "2a", -0.0093, 0.7893, 0.9382], ["H", "2a", 0.0257, 0.6748, 0.3853], ["H", "2a", 0.0813, 0.5374, 0.6547], ["H", "2a", 0.0824, 0.3106, 0.3115], ["H", "2a", 0.0907, 0.838, 0.5266], ["H", "2a", 0.1205, 0.2418, 0.4798], ["H", "2a", 0.1152, 0.1142, 0.8692], ["H", "2a", 0.1154, 0.6113, 0.0407], ["H", "2a", 0.1866, 0.6001, 0.2609], ["H", "2a", 0.2804, 0.1885, 0.7559], ["H", "2a", 0.2877, 0.6637, 0.5172], ["H", "2a", 0.309, 0.5251, 0.9883], ["H", "2a", 0.3363, 0.8505, 0.173], ["H", "2a", 0.4034, 0.5017, 0.4029], ["H", "2a", 0.4499, 0.2473, 0.5433], ["H", "2a", 0.4597, 0.9329, 0.7605], ["H", "2a", 0.4757, 0.6008, 0.8786], ["O", "2a", 0.1232, 0.9098, 0.1136], ["O", "2a", 0.3214, 0.9628, 0.4971], ["O", "2a", 0.3549, 0.3013, 0.4843], ["O", "2a", 0.4038, 0.6298, 0.355], ["F", "2a", 0.2616, 0.2525, 0.1987], ["F", "2a", 0.4533, 0.0946, 0.3324]], "relaxed_in": "r²SCAN+rVV10", "before_relaxation": {"source": "a measured one from the Crystallography Open Database", "space_group": "P2_1", "cell": {"a": 10.362, "b": 6.636, "c": 11.044, "beta": 112.61}, "sites": [["C", "2a", 0.0228, 0, 0.3363], ["C", "2a", 0.09, 0.8175, 0.4217], ["C", "2a", 0.1067, 0.7748, 0.0097], ["C", "2a", 0.1192, 0.1821, 0.3811], ["C", "2a", 0.1898, 0.0096, 0.8774], ["C", "2a", 0.2004, 0.8247, 0.9385], ["C", "2a", 0.2418, 0.789, 0.4379], ["C", "2a", 0.2605, 0.8918, 0.2195], ["C", "2a", 0.2683, 0.7234, 0.3163], ["C", "2a", 0.2713, 0.1373, 0.4088], ["C", "2a", 0.2767, 0.0541, 0.8117], ["C", "2a", 0.2986, 0.6893, 0.9339], ["C", "2a", 0.3059, 0.0937, 0.2878], ["C", "2a", 0.3741, 0.9169, 0.8071], ["C", "2a", 0.3856, 0.7371, 0.8688], ["H", "2a", 0.0048, 0.9695, 0.2435], ["H", "2a", 0.0081, 0.7817, 0.9473], ["H", "2a", 0.0361, 0.695, 0.3814], ["H", "2a", 0.0679, 0.5304, 0.6571], ["H", "2a", 0.0861, 0.2875, 0.3126], ["H", "2a", 0.086, 0.8351, 0.5092], ["H", "2a", 0.1124, 0.2373, 0.4617], ["H", "2a", 0.1232, 0.1058, 0.8804], ["H", "2a", 0.1256, 0.635, 0.0432], ["H", "2a", 0.199, 0.6167, 0.2693], ["H", "2a", 0.2688, 0.1809, 0.7695], ["H", "2a", 0.281, 0.6802, 0.5048], ["H", "2a", 0.307, 0.5619, 0.9755], ["H", "2a", 0.3274, 0.8569, 0.1773], ["H", "2a", 0.4072, 0.5263, 0.3884], ["H", "2a", 0.4294, 0.2628, 0.5278], ["H", "2a", 0.4326, 0.9476, 0.7612], ["H", "2a", 0.4541, 0.6428, 0.8676], ["O", "2a", 0.1261, 0.9096, 0.118], ["O", "2a", 0.3209, 0.968, 0.4924], ["O", "2a", 0.3501, 0.3024, 0.4768], ["O", "2a", 0.4054, 0.6412, 0.3559], ["F", "2a", 0.2595, 0.2491, 0.1999], ["F", "2a", 0.4494, 0.0978, 0.3298]]}}, "values": {"formation_energy_eV_per_atom": -0.371, "energy_above_hull_meV_per_atom": 209, "cohesive_energy_eV_per_atom": 4.75, "band_gap_eV": 4.67, "gap_is_direct": true, "least_direct_gap_eV": 4.67, "density_g_per_cm3": 1.5, "volume_Å3_per_atom": 8.52, "magnetic_order": "none", "covalent_groups_of_non_metals_per_formula_unit": {"C15H18F2O4": 1}, "dimensions_of_bonding": 0, "is_polar": true, "nearest_neighbours_Å": {"H–O": 0.98, "C–H": 1.08, "C–F": 1.37, "C–C": 1.39, "C–O": 1.39}, "neighbours": {"C1, C2 and C4": "2 H at 1.09 to 1.10 Å (107° apart) and 2 C at 1.52 to 1.53 Å (C–C–C 110 to 114°)", "C3": "2 H at 1.09 and 1.10 Å (107° apart), 1 O at 1.44 Å and 1 C at 1.50 Å (O–C–C 112°)", "C5, C11, C12, C14 and C15": "1 H at 1.08 to 1.09 Å and 2 C at 1.39 to 1.40 Å (C–C–C 120 to 121°)", "C6": "3 C (1 at 1.39, 1 at 1.40 and 1 at 1.50 Å)", "C7, C8 and C9": "1 H at 1.09 to 1.10 Å, 1 O at 1.41 to 1.44 Å and 2 C at 1.52 to 1.54 Å", "C10": "2 O at 1.39 and 1.42 Å and 2 C at 1.52 and 1.55 Å", "C13": "2 F at 1.37 Å (106° apart) and 2 C at 1.53 and 1.55 Å", "H1, H2, H3, H4, H5, H6, H7, H8, H9, H10, H11, H12, H13, H14, H17 and H18": "1 C at 1.08 to 1.10 Å", "H15": "1 O at 0.98 Å, facing 1 O at 1.75 Å (O–H···O 163°)", "H16": "1 O at 1.00 Å, facing 1 O at 1.66 Å (O–H···O 172°)", "O1 and O2": "2 C at 1.41 to 1.44 Å (112 to 113° apart)", "O3 and O4": "1 H at 0.98 to 1.00 Å and 1 C at 1.39 to 1.42 Å", "F1 and F2": "1 C at 1.37 Å"}, "lowest_mixture_of_other_formulas": [{"formula": "C", "share_of_atoms": 0.333}, {"formula": "CH4", "space_group": "I-43m", "share_of_atoms": 0.256, "formation_energy_eV_per_atom": -0.258, "structure_is_from": "the Materials Project"}, {"formula": "(H3O)F", "space_group": "Pnma", "share_of_atoms": 0.256, "formation_energy_eV_per_atom": -1.363, "structure_is_from": "the Materials Project"}, {"formula": "H2O", "space_group": "R-3", "share_of_atoms": 0.154, "formation_energy_eV_per_atom": -1.067, "structure_is_from": "the Materials Project"}], "energy_above_that_mixture_meV_per_atom": 209}, "measured": ["Measured at 150 K: a = 10.362 Å, b = 6.636 Å, c = 11.044 Å and β = 112.61° (Journal of Organic Chemistry, 2007; COD 4022659). The relaxed volume is 5.2% smaller. In the measured cell, the relaxed fractional coordinates put every atom but H within 0.16 Å of its measured place, and every H within 0.32 Å. A measured place of H is often rough, above all where it was found with X-rays, which hardly see H and put it too near the atom that it is bonded to."], "notes_on_the_results": {"notes": ["DFT reaches this structure both by itself and after a learned potential has taken the relaxation's first steps. No distortion of lower symmetry was looked for, except any that an order of spins or orbitals brings, so the crystal may be unstable against one.", "Its volume ends 5% smaller than in the measured structure from which it began. The calculation leaves out thermal and zero-point expansion.", "The strongest bonds, judged by their lengths, form separate C₁₅H₁₈O₄F₂ groups, and the shortest contact between those is H–O at 1.66 Å. Between atoms other than H it is O–O at 2.65 Å.", "No moments survive from a start with parallel spins.", "The band gap is direct, at Γ."]}, "run_times": {"relaxation_and_ground_state": ["The learned potential PET-MAD, first guess at the structure, which DFT may not use (78 atoms): 49 s on 4 vCPUs (Intel Xeon).", "r²SCAN+rVV10 single point, 2 runs (78 atoms, 18 k-points, spin-polarised): 24 to 43 s each on 16 vCPUs (Intel Xeon).", "r²SCAN+rVV10 relaxation, 4 runs (78 atoms): from 27 s (12 k-points, 6 steps) to 1.7 min (18 k-points, 13 steps) on 16 vCPUs (Intel Xeon), summing to 4.3 min.", "r²SCAN+rVV10 single point with band energies, 2 runs (78 atoms, 18 k-points): 29 s (bands at 11 k-points) and 62 s (bands at 46 k-points) on 16 vCPUs (Intel Xeon).", "Together these used 1.9 vCPU-hours."]}}